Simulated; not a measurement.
{"formula": "La2Pt4AgSb3", "space_group": "P-4m2", "property": "Mössbauer parameters", "of": {"nucleus": "121Sb"}, "method": {"name": "r²SCAN", "program": "dft", "known_error": "In our tests its isomer shifts missed 16 measured ones by 0.5 mm/s on average, and its quadrupole couplings missed 83 measured ones of various elements, three of them Sb's, by 10% in the median."}, "notes": ["The parameters are for atoms at rest. Velocities are for the γ ray of 37.13 keV. The coupling is eQVzz, for the ground level's tabulated quadrupole moment Q of −543 mb (Stone, IAEA, INDC(NDS)-0833, 2021). A site's number counts its element's sites in the structure's order.", "The isomer shift is against InSb, from the density at the nucleus by a straight line that is fitted to the measured shifts of 16 sites. In our tests that line put InSb itself at +0.47 mm/s, and not at zero. How well it ranks similar crystals hasn't been tested.", "Spin–orbit coupling is left out, which can move the gradients at and beside Pt and Sb. In our tests it moved some heavy elements' by next to nothing, and Bi's in Bi₂Se₃ by over half."], "values": {"sites": {"Sb1": {"isomer_shift_mm_per_s": 1.58, "quadrupole_coupling_mm_per_s": 0.82, "Vzz_1e21_V_per_m2": -1.87, "asymmetry": 0, "Vzz_axis": "along c"}, "Sb2": {"isomer_shift_mm_per_s": 2.26, "quadrupole_coupling_mm_per_s": 1.08, "Vzz_1e21_V_per_m2": -2.47, "asymmetry": 0.45, "Vzz_axis": "at right angles to c"}}, "mean_isomer_shift_mm_per_s": 2.04}, "structure": {"cell": {"a": 4.62, "c": 10.497}, "sites": [["La", "2g", 0, 0.5, 0.2431], ["Pt", "1a", 0, 0, 0], ["Pt", "1b", 0.5, 0.5, 0], ["Pt", "2g", 0, 0.5, 0.6274], ["Ag", "1c", 0.5, 0.5, 0.5], ["Sb", "1d", 0, 0, 0.5], ["Sb", "2g", 0, 0.5, 0.8713]], "relaxed_in": "r²SCAN", "starting_structure": "a calculated one from the Alexandria database"}, "ground_state": {"method": "r²SCAN", "program": "dft", "energy_above_hull_meV_per_atom": 33, "magnetic_order": "none"}, "notes_on_the_results": {"notes": ["By Löwdin's projections, Sb1's valence shell holds 1.60 s and 3.64 p electrons, of which the p orbital along the axis of Vzz holds 1.19 electrons, and the two across it 1.22 each on average; Sb2's valence shell holds 1.54 s and 3.51 p electrons, of which the p orbital along the axis of Vzz holds 1.20 electrons, and the two across it 1.16 each on average. These counts move charge from anions to cations, so they compare only between sites with like neighbours, and to about 0.03 electron. In our tests an imbalance of under 0.2 electron followed the gradient poorly. In a few test crystals an s electron was worth about −19 mm/s of shift, and a p electron +1."]}, "run_times": {"this_property": ["r²SCAN single point with electric field gradients (10 atoms, 1,800 k-points): 31 s on 16 vCPUs (AMD EPYC).", "r²SCAN single point with electric field gradients (10 atoms, 784 k-points): 60 s on 4 vCPUs (AMD EPYC).", "r²SCAN single point (10 atoms, 384 k-points): 54 s on 4 vCPUs (AMD EPYC).", "Together these used 16 vCPU-minutes."]}}